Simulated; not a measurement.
{"formula": "CsNpNbO6", "space_group": "Imma", "property": "effective masses", "method": {"name": "r²SCAN without spin–orbit coupling or phonons, as the bare bands' conductivity masses, averaged over each edge's carriers at 300 K", "program": "The DFT code and BoltzTraP2 26.3.1"}, "notes": ["A carrier's mass is the harmonic mean over directions.", "The distance to the next band is the least at one k-point, among the states within 0.1 eV of the edge.", "The moments are held in their order, which a real crystal may have lost at 300 K. Another order, even of nearly the same energy, can halve or double a heavy mass.", "Values are capped at 50 mₑ. A heavier mass is only rough, and the interpolation's noise can make it far too light.", "In reality an actinide's 5f bands are much changed by spin–orbit coupling and by correlation, which are left out, so the figures for any edge that is made of them are only a rough guide.", "The remaining notes are on the crystal's structure and ground state.", "A partly filled 5f shell has several states in r²SCAN, and a calculation can end in one that is up to 0.1 eV per atom above the lowest, with another gap and another ranking of the magnetic orders.", "The ground state's moments on neptunium are the spins alone, without the orbital moments that spin–orbit coupling brings. The real moments on neptunium, and their order, may be quite different, or they may vanish.", "r²SCAN puts the filled 5f levels of neptunium too high and the empty ones too low, so the real gap may be much wider than r²SCAN's, as it was by 1.5 to 2 eV in our tests of three dioxides.", "With spin–orbit coupling a gap in r²SCAN is usually too narrow, so it needn't be nearer the real one than the gap without.", "r²SCAN can choose the wrong magnetic order, or give one to a crystal that really has none."], "caution": "Some of these results are doubtful; see the notes after them.", "structure": {"cell": {"a": 7.434, "b": 7.784, "c": 10.714}, "sites": [["Cs", "4e", 0, 0.25, 0.6166], ["Np", "4a", 0, 0, 0], ["Nb", "4c", 0.25, 0.25, 0.25], ["O", "4e", 0, 0.25, 0.3057], ["O", "4e", 0, 0.25, 0.9264], ["O", "16j", 0.1938, 0.067, 0.1254]], "relaxed_in": "r²SCAN", "starting_structure": "a calculated one from the Alexandria database"}, "values": {"electron_mass_mₑ": 2.2, "electron_masses_by_direction_mₑ": {"along a": 2.0, "along c": 2.1, "along b": 2.4}, "electron_density_of_states_mass_mₑ": 1.9, "effective_density_of_conduction_states_at_300_K_per_cm3": 6.4e+19, "distance_to_the_next_conduction_band_of_its_spin_eV": 0.02, "hole_mass_mₑ": "over 50", "hole_masses_by_direction_mₑ": {"along a": "over 50", "along b": "over 50", "along c": "over 50"}, "hole_density_of_states_mass_mₑ": 39, "effective_density_of_valence_states_at_300_K_per_cm3": 6.2e+21, "distance_to_the_next_valence_band_of_its_spin_eV": 0.0}, "ground_state": {"method": "r²SCAN", "program": "dft", "energy_above_hull_meV_per_atom": 0, "magnetic_order": "antiferromagnetic"}, "notes_on_the_results": {"notes": ["Holes: 10000 mₑ along a, 15000 along b and 19000 along c, with a harmonic mean of 14000. Their density-of-states mass, with all bands and valleys, is 39.2 mₑ. Two bands of one spin meet at the edge, to within 5 meV.", "The gap of these bands, 1.83 eV, is well under HSE06's, 3.24, so their edges may be other states than the real ones, or have other shapes.", "The magnetic cell is twice as large as the crystal's primitive cell. That folds the bands, so the next band can be the same one, brought from another wavevector.", "The remaining notes are on the crystal's structure and ground state.", "The ground state's band edges weren't searched for again with spin–orbit coupling, so its gap with that may be too wide."], "on_the_method": {"known_error": "We have no test on magnets or on bands as narrow as its holes', whose masses depend strongly on the functional, and whose real carriers often hop as small polarons."}}, "run_times": {"this_property": ["r²SCAN single point with band energies, 7 runs (36 atoms, 64 k-points, spin-polarised): from 75 s (bands at 26 k-points) to 6.2 min (bands at 160 k-points) on 16 vCPUs (Intel Xeon), summing to 29 min.", "BoltzTraP2, band interpolation and Boltzmann transport (36 atoms, 28 bands, 290 irreducible k-points): 7 s on 4 vCPUs (AMD EPYC).", "Together these used 7.8 vCPU-hours."]}}